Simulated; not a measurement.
{"material": "amorphous Ti₄₃Te₅₇ oxide", "family": "optical oxide films and glasses", "design": {"base": "Te", "second": "Ti", "second_percent": 43, "third": null, "third_percent": 0, "fourth": null, "fourth_percent": 0}, "nominal_atomic_percent": {"O": 66.67, "Te": 19.0, "Ti": 14.33}, "method": "One cell of this glass, which learned potentials quenched from the melt and DFT then relaxed. One cell's values scatter about the glass's. Springs kept the hot anions from pairing. So fast a quench leaves more disorder than a real glass has, and the composition may really crystallise or unmix. VASP then calculated the cells in r²SCAN+rVV10 at one k-point, without spin. A cell counts as relaxed if no force is over 0.15 eV/Å. A learned potential proposes how the ions follow a strain or a field, and directions in which it slides are pinned. That can leave one cell's modulus a fifth too high. The moduli are Voigt's averages, an upper bound. Neighbours are counted within 1.32 times the cation's usual distance to its three nearest anions, and their means are over the cations. The mean bond length averages each kind of bond's median. The formation energy is from the elements' crystals and molecules, whose runs had their own cutoff and k-meshes, with no correction. The electrons' responses are plain r²SCAN's. The spectrum is of independent electrons on a finer mesh, with the empty bands raised by HSE06's shift. Tauc's line is fitted where α is 30,000 to 200,000 per cm, and no gap is given where it ends well below the cells' lowest transitions. The index is at 633 nm, from ε∞ in a finite field, with that spectrum's dispersion.", "check_against_measurements": {"summary": "Against measurements on dense films and bulk glasses of oxides and oxynitrides, this method's mean error, and its root-mean-square error in a change, were: density 1% low and 5% (45 cases); Young's modulus 18% low and 21% (29 cases); index 1% high and 3% (34 cases); dielectric constant κ 3% low and 37% (76 cases); Tauc gap 13% low and 23% (31 cases, and 1 with no value). Over amorphous materials of all sorts, they were 1% high and 2% for 50 bond lengths, and 1% high and 13% for 53 coordination numbers. No formation energy or thermal conductivity was compared.", "properties": {"density": {"bar": "met", "least_change_taken_as_resolved": "12%"}, "Young's modulus": {"bar": "missed, with an error in a change of 21% (23% among films), against a bar of 11% and 64% for predicting no change", "least_change_taken_as_resolved": "26%"}, "refractive index": {"bar": "missed, with an error in a change of 4.1% among films, against a bar of 3.5% and 19% for predicting no change", "least_change_taken_as_resolved": "7%"}, "dielectric constant κ": {"bar": "missed, with an error in a change of 37% (45% among films), against a bar of 15% and 90% for predicting no change", "least_change_taken_as_resolved": "57%"}, "Tauc gap": {"bar": "missed, with an error in a change of 23%, against a bar of 9% and 39% for predicting no change", "least_change_taken_as_resolved": "26%"}, "mean bond length": {"bar": "missed, with an error in a change of 2.7% among films, against a bar of 2% and 22% for predicting no change", "least_change_taken_as_resolved": "4%"}, "mean coordination number": {"bar": "missed, with an error in a change of 13% (15% among films), against a bar of 10% and 69% for predicting no change", "least_change_taken_as_resolved": "17%"}}}, "atoms_in_the_cell": {"O": 68, "Te": 19, "Ti": 15}, "density_g_per_cm3": 4.883, "youngs_modulus_gpa": 61.054, "mean_coordination": 4.706, "mean_bond_length_angstrom": 1.934, "formation_energy_ev_per_atom": -2.06, "bulk_modulus_gpa": 45.751, "shear_modulus_gpa": 23.895, "failures": [], "structure_from_the_learned_potential": {"cubic_cell_side_angstrom": 11.21, "positions_angstrom": {"O": [[1.159, 10.226, 4.402], [8.412, 6.933, 9.658], [7.497, 0.904, 5.745], [10.029, 10.579, 0.099], [5.279, 9.952, 8.379], [7.229, 1.143, 2.848], [6.141, 3.268, 6.394], [5.705, 2.004, 10.699], [2.43, 9.55, 9.18], [0.963, 1.384, 3.692], [3.587, 5.061, 8.529], [6.893, 5.287, 8.532], [7.113, 10.065, 10.302], [5.544, 4.615, 10.528], [4.835, 6.88, 0.704], [8.828, 6.783, 2.746], [2.855, 5.753, 5.568], [5.59, 0.017, 0.778], [8.082, 1.45, 0.581], [4.399, 1.98, 2.089], [10.572, 1.623, 1.201], [6.425, 6.789, 5.777], [1.107, 6.07, 2.913], [6.902, 1.07, 8.601], [1.782, 0.69, 7.925], [9.841, 10.381, 3.124], [9.697, 1.671, 3.565], [7.929, 4.8, 4.099], [5.22, 8.941, 2.807], [10.936, 10.399, 8.874], [4.13, 7.825, 7.299], [9.328, 4.061, 1.23], [0.055, 2.29, 6.768], [7.811, 10.104, 1.884], [2.005, 3.775, 3.988], [9.241, 6.915, 5.478], [7.637, 8.63, 3.998], [10.074, 11.071, 5.908], [3.092, 8.368, 4.826], [2.002, 2.724, 1.572], [7.98, 9.77, 7.204], [7.96, 3.42, 9.986], [2.222, 7.591, 0.938], [11.015, 8.362, 2.247], [1.841, 3.016, 9.278], [10.228, 1.842, 9.793], [4.057, 0.655, 9.196], [1.089, 4.491, 7.341], [0.718, 6.967, 5.55], [5.565, 7.543, 9.704], [10.87, 4.503, 4.973], [4.236, 9.408, 11.159], [9.82, 4.963, 8.118], [1.309, 9.021, 6.809], [3.31, 2.901, 6.601], [6.714, 3.587, 1.838], [4.612, 3.882, 4.39], [11.145, 8.132, 10.278], [8.882, 8.228, 0.612], [8.753, 3.255, 6.295], [3.795, 4.918, 2.023], [1.711, 7.0, 8.265], [2.277, 11.116, 1.621], [6.196, 6.198, 3.007], [4.023, 10.91, 4.123], [10.327, 7.954, 7.693], [7.433, 6.0, 0.681], [5.493, 9.43, 5.76]], "Te": [[9.386, 8.978, 10.154], [3.318, 10.704, 7.887], [0.106, 2.689, 2.667], [4.453, 6.653, 2.586], [4.432, 4.411, 6.262], [7.418, 2.836, 5.032], [10.569, 8.272, 5.828], [6.141, 10.045, 4.09], [2.737, 9.728, 3.429], [6.166, 3.29, 9.295], [3.743, 7.747, 10.487], [0.119, 0.389, 10.298], [0.502, 6.909, 1.284], [8.475, 6.245, 7.874], [3.1, 1.298, 0.771], [8.614, 0.31, 7.189], [1.819, 5.035, 9.046], [6.258, 9.427, 0.735], [5.981, 8.428, 7.332]], "Ti": [[2.572, 7.546, 6.325], [6.319, 1.919, 1.435], [6.586, 6.113, 10.336], [7.942, 5.039, 2.104], [3.489, 3.477, 3.018], [0.86, 8.589, 8.577], [1.214, 5.357, 4.575], [9.172, 2.737, 11.137], [7.624, 6.69, 4.49], [9.071, 8.58, 2.415], [5.871, 0.196, 9.705], [10.881, 0.12, 4.326], [1.741, 2.466, 7.54], [10.477, 3.876, 6.627], [8.84, 0.559, 2.161]]}}, "structure_relaxed_by_dft": {"cubic_cell_side_angstrom": 11.289, "positions_angstrom": {"O": [[1.182, 10.259, 4.386], [8.483, 6.994, 9.698], [7.779, 0.986, 5.734], [10.105, 10.601, 0.134], [5.317, 9.902, 8.336], [7.339, 1.235, 2.926], [6.083, 3.173, 6.374], [5.807, 1.858, 10.74], [2.404, 9.646, 9.211], [1.011, 1.442, 3.811], [3.6, 5.018, 8.598], [7.02, 5.276, 8.63], [7.026, 10.438, 10.515], [5.641, 4.617, 10.645], [4.819, 7.092, 0.822], [8.865, 6.9, 2.721], [2.836, 5.772, 5.604], [5.468, 0.018, 1.314], [8.161, 1.435, 0.647], [4.484, 2.09, 2.114], [10.672, 1.573, 1.253], [6.473, 6.886, 5.763], [1.11, 6.297, 2.995], [6.978, 0.984, 8.369], [1.761, 0.655, 7.754], [9.887, 10.476, 3.192], [9.847, 1.682, 3.614], [8.04, 4.923, 4.033], [5.232, 8.901, 2.907], [11.024, 10.467, 9.011], [4.185, 7.714, 7.323], [9.381, 4.055, 1.239], [11.236, 2.347, 6.874], [7.857, 10.245, 1.908], [1.989, 3.905, 3.881], [9.3, 7.004, 5.496], [7.681, 8.718, 3.985], [10.29, 11.165, 5.961], [3.066, 8.426, 4.954], [2.087, 2.618, 1.605], [8.181, 9.873, 7.148], [8.022, 3.336, 10.063], [2.163, 7.746, 0.915], [11.027, 8.485, 2.195], [1.825, 2.981, 9.255], [10.316, 1.791, 9.943], [4.066, 0.664, 9.035], [1.098, 4.53, 7.376], [0.686, 6.991, 5.667], [5.621, 7.575, 9.859], [10.97, 4.514, 5.015], [4.291, 9.596, 11.161], [9.961, 5.028, 8.254], [1.29, 9.047, 6.902], [3.249, 2.927, 6.533], [6.766, 3.615, 1.821], [4.595, 3.982, 4.362], [11.119, 8.167, 10.331], [8.837, 8.345, 0.594], [8.736, 3.507, 6.411], [3.816, 5.028, 1.969], [1.725, 7.028, 8.392], [2.364, 11.167, 1.87], [6.242, 6.242, 2.994], [4.052, 10.887, 4.179], [10.398, 7.996, 7.756], [7.499, 6.039, 0.659], [5.553, 9.46, 5.797]], "Te": [[9.418, 9.047, 10.241], [3.236, 10.734, 7.843], [0.159, 2.67, 2.695], [4.496, 6.723, 2.674], [4.412, 4.386, 6.239], [7.505, 2.854, 5.146], [10.629, 8.329, 5.894], [6.113, 10.089, 4.106], [2.753, 9.726, 3.461], [6.209, 3.265, 9.449], [3.824, 7.873, 10.617], [0.115, 0.343, 10.461], [0.497, 7.013, 1.326], [8.573, 6.244, 7.953], [3.258, 1.161, 0.918], [8.81, 0.31, 7.234], [1.839, 5.019, 9.093], [6.248, 9.654, 0.787], [5.99, 8.324, 7.258]], "Ti": [[2.556, 7.548, 6.39], [6.41, 1.909, 1.474], [6.687, 6.145, 10.395], [7.985, 5.043, 2.102], [3.493, 3.582, 2.945], [0.848, 8.613, 8.661], [1.199, 5.431, 4.601], [9.249, 2.716, 11.247], [7.722, 6.776, 4.449], [9.09, 8.7, 2.411], [5.888, 0.102, 9.373], [11.009, 0.124, 4.352], [1.701, 2.467, 7.529], [10.55, 3.971, 6.705], [8.921, 0.592, 2.244]]}}, "run_times": ["melt and quench on the learned potential PET-MAD-S 1.6, 4 runs (99 atoms): 5,686 to 6,747 s each on 4 vCPUs (Intel Xeon).", "r²SCAN+rVV10 relaxation in VASP, 6 runs (99 to 102 atoms): 461 to 3,851 s each on 16 vCPUs (AMD EPYC, Intel Xeon).", "r²SCAN response to a field in VASP, 4 runs (99 to 102 atoms): 1,067 to 1,799 s each on 16 vCPUs (Intel Xeon).", "r²SCAN+rVV10 force constants in VASP, 4 runs (99 to 102 atoms): 490 to 864 s each on 16 vCPUs (AMD EPYC, Intel Xeon).", "r²SCAN+rVV10 elastic constants in VASP, 6 runs (99 to 102 atoms): 972 to 2,303 s each on 16 vCPUs (AMD EPYC, Intel Xeon).", "HSE06 levels in VASP, 4 runs (99 to 102 atoms): 238 to 332 s each on 16 vCPUs (AMD EPYC, Intel Xeon).", "r²SCAN optical spectrum in VASP, 4 runs (99 to 102 atoms): 527 to 937 s each on 16 vCPUs (AMD EPYC, Intel Xeon).", "melt and quench on the learned potential PET-MAD-S 1.6 (with VASP's single points, to correct its pressure), 2 runs (102 atoms): 7,747 to 9,757 s each on 4 vCPUs (AMD EPYC)."]}